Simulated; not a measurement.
{"material": "amorphous Al₈₄Si₁₆ oxide", "nominal_atomic_percent": {"Al": 32.56, "O": 61.24, "Si": 6.2}, "how_its_cells_were_made": "The learned potential PET-MAD-S 1.6 cooled 6 melts of about 98 atoms (starting temperature 3100 to 3600 K) at 69 to 79 K/ps, with its pressure corrected to DFT's, to 45% of their starting temperature, and then to 300 K in a few ps. VASP, in r²SCAN+rVV10 without spin, then relaxed each glass's atoms and volume at 0 K. Springs kept the hot anions from pairing. So fast a quench leaves more disorder than a real glass has, and the composition may really crystallise or unmix.", "cell": "Number 4 of 6. One cell's values scatter about the glass's.", "atoms_in_the_cell": {"Al": 32, "O": 60, "Si": 6}, "structure": {"method": "A learned potential's quench, last relaxed in r²SCAN+rVV10 by our DFT code.", "cubic_cell_side_angstrom": 10.397, "positions_angstrom": {"Al": [[3.27, 0.94, 5.26], [9.98, 5.87, 1.82], [2.53, 1.84, 10.31], [5.38, 3.85, 0.39], [8.21, 4.78, 10.06], [3.74, 2.02, 2.61], [2.65, 9.13, 6.81], [7.84, 5.87, 7.55], [7.95, 1.95, 10.19], [2.45, 4.44, 1.75], [4.47, 9.82, 1.11], [9.09, 7.55, 9.66], [2.28, 6.43, 7.08], [3.94, 7.19, 1.16], [7.61, 3.85, 2.28], [1.83, 3.47, 6.51], [4.2, 2.92, 7.53], [6.35, 4.33, 5.52], [5.93, 10.23, 6.25], [1.28, 5.03, 4.24], [5.92, 7.99, 3.28], [4.72, 5.07, 3.41], [0.37, 0.91, 6.64], [6.55, 1.9, 4.22], [7.19, 2.69, 7.45], [5.29, 1.1, 9.18], [10.12, 7.36, 6.2], [8.76, 0.89, 2.34], [7.06, 9.35, 0.41], [5.71, 6.47, 9.19], [8.5, 10.14, 8.16], [8.57, 6.06, 4.32]], "O": [[3.81, 1.09, 1.1], [4.72, 4.93, 9.52], [5.8, 1.24, 7.47], [9.54, 5.92, 0.14], [10.09, 7.42, 2.62], [7.68, 5.51, 5.76], [1.34, 7.84, 6.54], [1.04, 3.22, 4.54], [8.0, 4.15, 8.29], [0.17, 8.52, 9.89], [5.14, 7.55, 10.34], [8.69, 9.75, 3.25], [8.68, 3.28, 0.61], [9.28, 6.91, 7.71], [4.42, 3.65, 1.86], [9.42, 0.66, 5.55], [2.09, 2.71, 2.11], [9.07, 8.39, 5.28], [6.78, 4.72, 0.94], [7.92, 8.96, 9.25], [5.69, 3.78, 7.15], [7.55, 9.67, 6.75], [5.95, 9.3, 2.06], [3.3, 2.48, 6.09], [5.57, 10.09, 10.08], [3.76, 1.86, 8.95], [5.68, 8.13, 5.06], [8.13, 1.46, 8.5], [7.45, 6.3, 9.34], [2.44, 1.08, 3.7], [1.25, 0.69, 10.12], [0.9, 5.0, 2.43], [2.96, 4.11, 7.94], [2.99, 4.9, 3.5], [5.01, 5.58, 5.23], [7.6, 7.36, 3.43], [10.21, 6.04, 4.94], [8.2, 8.16, 1.07], [10.28, 1.5, 2.73], [4.81, 1.66, 3.99], [6.18, 2.42, 10.03], [0.63, 2.5, 7.2], [4.19, 10.03, 6.1], [6.26, 4.13, 3.69], [8.09, 0.49, 0.76], [3.0, 5.78, 0.71], [8.73, 5.04, 2.87], [3.27, 8.71, 1.56], [6.03, 6.69, 7.41], [2.41, 9.39, 8.51], [4.94, 6.66, 2.63], [7.25, 2.73, 5.63], [7.58, 2.13, 2.81], [3.71, 7.46, 6.67], [2.24, 6.25, 8.79], [10.27, 10.2, 8.0], [1.81, 0.13, 6.03], [2.36, 3.66, 10.34], [1.9, 5.16, 5.95], [6.88, 0.18, 4.73]], "Si": [[8.4, 9.87, 5.2], [1.19, 2.11, 3.35], [1.0, 9.73, 9.25], [2.94, 4.96, 9.46], [8.74, 8.24, 2.59], [5.13, 6.98, 6.06]]}}, "density": {"method": "The volume that VASP's r²SCAN+rVV10 gave after the learned potential's quench.", "known_error": "It was 4% from the measured density (root mean square) in 45 oxide glasses and dense films.", "g_per_cm3": 2.94}, "thermal_conductivity": {"method": "Calculated by the harmonic theory of Allen and Feldman, in r²SCAN+rVV10 without spin, by our plane-wave PAW DFT code. That relaxed the cell's atoms again at its volume, to 0.003 eV/Å, and found its force constants by perturbation theory, at 500 eV and Γ. They were interpolated to 4×4×4 wavevectors, with the long-ranged forces of the Born charges. A mode's diffusivity sums its couplings to the others by the heat flux, and we gave that sum's delta function a Gaussian's standard deviation of 1.6 meV, which is four spacings of the lower half of the modes. The modes have Bose–Einstein statistics, and the structure is frozen at every temperature. Anharmonicity, the long free paths of sound waves, any electrons' heat and a film's interfaces are left out.", "known_error": "It usually reads low, and it failed its check on films. For about 55 bulk oxide glasses at room temperature, it gave a median 0.8 of the measured value, and 0.65 to 1.1 for eight in ten. About a quarter of those were measured as diffusivities, which we multiplied by our own heat capacities. For 19 oxide and nitride films the median was 0.8 too, but that range was 0.5 to 1.6, and it predicted the changes between one laboratory's films no better than assuming none. In–Zn and In–Ga–Zn oxides read 0.45 to 0.75, and no oxide of Hf or Zr could be checked. Other temperatures are nearly unchecked, and the cold values can be much lower still, as Si₃N₄'s was at 100 K.", "at_300_k_w_per_m_k": 1.29, "along_x_y_and_z_at_300_k_w_per_m_k": [1.13, 1.3, 1.43], "by_temperature_w_per_m_k": {"100 K": 0.488, "150 K": 0.774, "200 K": 0.996, "250 K": 1.16, "300 K": 1.29, "400 K": 1.45, "500 K": 1.54, "600 K": 1.6}}, "dielectric_response": {"method": "Perturbation theory in r²SCAN+rVV10 by our DFT code, on a shifted 2×2×2 mesh, with the ions' part from the harmonic modes at Γ. One soft mode can dominate that part in a cell.", "known_error": "These weren't themselves checked against measurements. In 356 oxide cells both constants were a median 2% above those of a method in VASP, whose static constant erred by about 25% against measured oxides. That one was 1.6 to 1.8 times too high for five of nine films with much La or Zr, and only 0.4 to 0.6 of the four highest measured constants, those of Nb₂O₅, SrTa₂O₆, LaLuO₃ and a bismuth borate.", "electronic_dielectric_constant": 2.65, "static_dielectric_constant": 8.1, "mean_born_charges_e": {"Al": 2.72, "O": -1.77, "Si": 3.22}}, "run_times": ["r²SCAN+rVV10 relaxation, perturbation theory with a field and Allen–Feldman sums in our DFT code (98 atoms): 416 s on 16 vCPUs (AMD EPYC)."]}